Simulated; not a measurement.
{"formula": "KMgF3", "space_group": "Pm-3m", "property": "electric field gradients and quadrupole couplings", "method": {"name": "r²SCAN", "program": "dft", "known_error": "In our tests on 74 crystals, 83 quadrupole couplings of various elements lay typically 10% from the measured ones, and within 25% four times in five, though small ones can be far off."}, "notes": ["The gradients are for atoms at rest. Vzz is the tensor's principal value of largest size.", "The remaining notes are on the crystal's structure and ground state.", "The gap of a halide in r²SCAN is typically 25 to 35% too narrow, by our tests."], "values": {"sites": {"K": {"Vzz_1e21_V_per_m2": 0.0}, "Mg": {"Vzz_1e21_V_per_m2": 0.0}, "F": {"Vzz_1e21_V_per_m2": 4.5, "asymmetry": 0.0, "Vzz_axis": "along ⟨100⟩ (towards a neighbouring Mg)"}}}, "structure": {"cell": {"a": 3.981}, "sites": [["K", "1a", 0, 0, 0], ["Mg", "1b", 0.5, 0.5, 0.5], ["F", "3c", 0, 0.5, 0.5]], "relaxed_in": "r²SCAN", "starting_structure": "a measured one from the Crystallography Open Database"}, "ground_state": {"method": "r²SCAN", "program": "dft", "energy_above_hull_meV_per_atom": 0, "magnetic_order": "none"}, "notes_on_the_results": {"notes": ["Among the atoms of F, Vzz lies along 3 different directions.", "By Löwdin's projections, F's p orbital along the axis of Vzz holds 1.92 electrons, and the two across it 1.97 each on average. These counts move charge from anions to cations, so they compare only between sites with like neighbours, and to about 0.03 electron. In our tests an imbalance of under 0.2 electron followed the gradient poorly."]}, "run_times": {"this_property": ["r²SCAN single point with electric field gradients (5 atoms, 686 k-points): 2 s on 4 vCPUs (AMD EPYC).", "r²SCAN single point (5 atoms, 686 k-points): 2 s on 4 vCPUs (AMD EPYC).", "Together these used 16 vCPU-seconds."]}}